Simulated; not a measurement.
{"formula": "Ir2In2Ga", "space_group": "Ibam", "property": "Mössbauer parameters", "of": {"nucleus": "193Ir"}, "method": {"name": "r²SCAN", "program": "dft", "known_error": "These runs use's own PAW data, which differ from the ground state's."}, "notes": ["Spin–orbit coupling is left out, which can move the gradients at and beside Ir and In. In our tests it moved some heavy elements' by next to nothing, and Bi's in Bi₂Se₃ by over half."], "caution": "The crystal's structure or ground state is in some doubt; see the notes after the results.", "structure": {"cell": {"a": 6.779, "b": 10.612, "c": 5.028}, "sites": [["Ir", "8j", 0.1973, 0.4281, 0], ["In", "8j", 0.1576, 0.6916, 0], ["Ga", "4a", 0, 0, 0.25]], "relaxed_in": "r²SCAN", "starting_structure": "a calculated one from the Alexandria database"}, "values": {"sites": {"Ir": {"isomer_shift_mm_per_s": -0.81, "quadrupole_splitting_mm_per_s": 0.89, "Vzz_1e21_V_per_m2": 5.49, "asymmetry": 0.53, "Vzz_axis": "at 36° to its shortest bond (to Ga)"}}}, "ground_state": {"method": "r²SCAN", "program": "dft", "energy_above_hull_meV_per_atom": 89, "magnetic_order": "none"}, "notes_on_the_results": {"notes": ["The parameters are for atoms at rest. Velocities are for the γ ray of 73 keV. The splitting has the sign of eQVzz, for the ground level's tabulated quadrupole moment Q of +751 mb (Stone, IAEA, INDC(NDS)-0833, 2021).", "By Löwdin's projections in the DFT code, Ir's d orbitals hold 8.18 electrons, and dxy + dx²−y² − (dxz + dyz)/2 − dz² is −0.01, with z along the axis of Vzz. These counts move charge from anions to cations, so they compare only between sites with like neighbours, and to about 0.03 electron. A positive imbalance makes Vzz more positive, but uneven p orbitals, which aren't counted, often outweigh it.", "The isomer shift is against Ir metal, from the density at the nucleus by a straight line that is fitted to the measured shifts of 7 sites. So few sites make the known error itself unsure, and five of them are complex ions, which we calculated in salts of our own choice.", "The remaining notes are on the crystal's structure and ground state.", "The crystal lies 89 meV per atom above another structure of this formula, one from Alexandria in space group Immm."]}, "run_times": {"this_property": ["r²SCAN single point with electric field gradients (10 atoms, 2,304 k-points): 1.9 min on 4 vCPUs (Intel Xeon).", "r²SCAN single point with electric field gradients on a coarser k-mesh as a check (10 atoms, 1,080 k-points): 42 s on 4 vCPUs (Intel Xeon).", "r²SCAN single point (10 atoms, 576 k-points): 71 s on 4 vCPUs (Intel Xeon).", "Together these used 15 vCPU-minutes."]}}